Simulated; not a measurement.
{"material": "monolayer SnS on Pd(110)", "family": "contacts to monolayer semiconductors", "design": {"channel": "SnS", "contact": "Pd", "face": "(110)"}, "system": "monolayer SnS on Pd(110)", "channel": "SnS", "contact": "Pd", "contact_structure": "fcc", "contact_face": "(110)", "method": "One unstrained sheet on a slab of the contact, relaxed in r²SCAN+rVV10 by our DFT code, with 0.1 eV of Gaussian smearing, from a structure that the learned potential PET-MAD had chosen and relaxed. The free sheet's HSE06 band edges, with spin–orbit shifts from r²SCAN in VASP, are placed by the electrostatic potential at the sheet's innermost atoms. The values are the cells' weighted mean.", "check_against_measurements": {"summary": "Against published spectra of 18 monolayers on clean conductors (such as those of Bruix et al.), hole barriers were 0.20 eV off (root mean square, and 0.64 at worst), and the change from one channel to another 0.13 eV off, while three monolayer transistors' electron barriers (Xing et al. and Liu et al.) were 0.16 to 0.63 eV under the calculated ones. The change from one contact to another is much less sure: in those spectra it was 0.23 eV off, no better than predicting no change (0.20), and in devices, mostly of thicker flakes that were calculated as one sheet, it was 0.34 eV off against 0.42, a gain that rests on one laboratory's series, with only 5 of 14 large calculated changes measured at half their size or more. One more measured contact gave no result, as its relaxation didn't settle. A later comparison, with one spectrum each of MoSSe, WSSe, PtTe₂, phosphorene, arsenene and PbI₂ (such as that of Sakano et al.), was worse: their hole barriers were 0.38 eV off (0.73 for phosphorene), and a change of channel 0.41 eV, against 0.73 for predicting none. Beyond those, only the dichalcogenides of Mo and W, PtSe₂, InSe and GaSe were compared. The other properties, the metallic compounds and most of the other contacts weren't.", "properties": {"electron barrier": {"bar": "missed, with an error of 0.23 eV in a change of contact in spectra, against 0.20 for predicting no change, though it met the bar in devices and, over all the spectra, for a change of channel", "least_change_taken_as_resolved": "0.45 eV"}, "hole barrier": {"bar": "missed, with an error of 0.23 eV in a change of contact in spectra, against 0.20 for predicting no change, though it met the bar in devices and, over all the spectra, for a change of channel", "least_change_taken_as_resolved": "0.45 eV"}}, "failed": {"a barrier's change between two contacts, against spectra": "an error in a change of 0.23 eV, against a bar of 0.40 and 0.20 for predicting no change, though it beat that against devices"}}, "limits": "This is an ideal, clean and static contact to an undoped sheet, unlike a metal that is evaporated straight onto one. The free sheet's edges are moved rigidly, which leaves out the contact's screening of the gap and the mixing of their states. Barriers read from transistors can be far lower. Only pure Fe, Co and Ni have spin, and no charge density wave is looked for, though a contact's free top layer can relax into one. The sheet can shift one thin slab's work function by up to about 0.3 eV.", "caution": "Some of these results are doubtful; see the notes after them.", "definitions": "The electron barrier is the sheet's conduction edge less the Fermi level, and the hole barrier the Fermi level less its valence edge. The spacing is between the two facing planes of atoms. The work of separation parts the two without letting either relax.", "free_sheet": {"structure": "puckered", "lattice_A": [3.959, 4.351], "ionisation_energy_eV": 5.134, "electron_affinity_eV": 2.996}, "values": {"electron_barrier_eV": 0.909, "hole_barrier_eV": 1.229, "work_function_of_slab_underside_eV": 4.866, "vacuum_level_change_on_adding_sheet_eV": -0.836, "rigid_work_of_separation_J_per_m2": 2.847, "spacing_between_outer_planes_A": 1.388}, "cells": [{"contact_thickness": "6 planes", "contact_strains": [0.018, -0.0113], "area_A2": 86.13, "weight": 0.5, "values": {"electron_barrier_eV": 0.889, "hole_barrier_eV": 1.249, "work_function_of_slab_underside_eV": 4.799, "vacuum_level_change_on_adding_sheet_eV": -0.8, "rigid_work_of_separation_J_per_m2": 2.846, "spacing_between_outer_planes_A": 1.395}, "largest_force_eV_per_A": 0.013, "structure_from_learned_potential": {"cell_A": [[3.959, 0.0, 0.0], [0.0, 21.753, 0.0], [0.0, 0.0, 25.661]], "symbols": ["Sn", "Sn", "S", "S", "Sn", "Sn", "S", "S", "Sn", "Sn", "S", "S", "Sn", "Sn", "S", "S", "Sn", "Sn", "S", "S", "Pd", "Pd", "Pd", "Pd", "Pd", "Pd", "Pd", "Pd", "Pd", "Pd", "Pd", "Pd", "Pd", "Pd", "Pd", "Pd", "Pd", "Pd", "Pd", "Pd", "Pd", "Pd", "Pd", "Pd", "Pd", "Pd", "Pd", "Pd", "Pd", "Pd", "Pd", "Pd", "Pd", "Pd", "Pd", "Pd", "Pd", "Pd", "Pd", "Pd", "Pd", "Pd", "Pd", "Pd", "Pd", "Pd", "Pd", "Pd"], "positions_A": [[1.855, 0.263, 15.522], [3.496, 2.004, 18.661], [1.492, 0.306, 18.179], [3.294, 2.32, 16.086], [1.888, 4.353, 15.187], [3.571, 6.371, 18.188], [1.508, 4.64, 17.749], [3.226, 6.808, 15.687], [1.916, 9.346, 15.14], [3.451, 10.593, 18.521], [1.449, 9.001, 17.728], [3.324, 11.422, 16.095], [1.858, 13.465, 15.512], [3.506, 15.142, 18.615], [1.487, 13.434, 18.144], [3.323, 15.499, 16.045], [1.935, 17.699, 15.152], [3.439, 19.315, 18.489], [1.437, 17.711, 17.757], [3.435, 20.061, 16.038], [-0.0, 0.015, 13.772], [0.111, 2.707, 13.893], [-0.048, 5.454, 13.858], [-0.025, 8.154, 13.859], [0.074, 10.897, 13.901], [-0.004, 13.591, 13.769], [0.041, 16.283, 13.903], [-0.01, 19.061, 13.95], [1.986, 20.387, 12.456], [2.008, 1.361, 12.445], [1.974, 4.074, 12.424], [1.962, 6.799, 12.433], [1.969, 9.526, 12.412], [1.999, 12.236, 12.447], [1.996, 14.96, 12.444], [1.966, 17.677, 12.429], [3.959, 19.034, 11.075], [3.959, 0.0, 11.075], [3.959, 2.719, 11.075], [3.959, 5.438, 11.075], [3.959, 8.157, 11.075], [3.959, 10.877, 11.075], [3.959, 13.596, 11.075], [3.959, 16.315, 11.075], [1.98, 17.674, 9.685], [1.98, 20.394, 9.685], [1.98, 1.36, 9.685], [1.98, 4.079, 9.685], [1.98, 6.798, 9.685], [1.98, 9.517, 9.685], [1.98, 12.236, 9.685], [1.98, 14.955, 9.685], [3.959, 16.315, 8.262], [3.959, 19.034, 8.262], [3.959, 0.0, 8.262], [3.959, 2.719, 8.262], [3.959, 5.438, 8.262], [3.959, 8.157, 8.262], [3.959, 10.877, 8.262], [3.959, 13.596, 8.262], [1.98, 14.955, 7.0], [1.98, 17.674, 7.0], [1.98, 20.394, 7.0], [1.98, 1.36, 7.0], [1.98, 4.079, 7.0], [1.98, 6.798, 7.0], [1.98, 9.517, 7.0], [1.98, 12.236, 7.0]]}, "structure_after_dft": {"cell_A": [[3.959, 0.0, 0.0], [0.0, 21.753, 0.0], [0.0, 0.0, 25.661]], "symbols": ["Sn", "Sn", "S", "S", "Sn", "Sn", "S", "S", "Sn", "Sn", "S", "S", "Sn", "Sn", "S", "S", "Sn", "Sn", "S", "S", "Pd", "Pd", "Pd", "Pd", "Pd", "Pd", "Pd", "Pd", "Pd", "Pd", "Pd", "Pd", "Pd", "Pd", "Pd", "Pd", "Pd", "Pd", "Pd", "Pd", "Pd", "Pd", "Pd", "Pd", "Pd", "Pd", "Pd", "Pd", "Pd", "Pd", "Pd", "Pd", "Pd", "Pd", "Pd", "Pd", "Pd", "Pd", "Pd", "Pd", "Pd", "Pd", "Pd", "Pd", "Pd", "Pd", "Pd", "Pd"], "positions_A": [[1.894, 0.258, 15.465], [3.518, 1.982, 18.666], [1.502, 0.313, 18.153], [3.282, 2.333, 16.105], [1.887, 4.323, 15.158], [3.633, 6.386, 18.155], [1.532, 4.662, 17.716], [3.207, 6.813, 15.657], [1.932, 9.394, 15.095], [3.499, 10.53, 18.508], [1.471, 8.97, 17.668], [3.326, 11.455, 16.131], [1.899, 13.495, 15.448], [3.509, 15.142, 18.614], [1.475, 13.465, 18.107], [3.28, 15.567, 16.061], [1.907, 17.688, 15.12], [3.43, 19.29, 18.503], [1.421, 17.725, 17.737], [3.486, 20.119, 16.085], [0.018, 0.028, 13.732], [0.121, 2.69, 13.9], [-0.046, 5.445, 13.86], [-0.018, 8.167, 13.869], [0.078, 10.924, 13.92], [0.01, 13.592, 13.734], [0.034, 16.265, 13.89], [-0.05, 19.073, 13.993], [1.982, 20.383, 12.453], [2.018, 1.366, 12.423], [1.977, 4.074, 12.412], [1.964, 6.801, 12.428], [1.97, 9.527, 12.399], [2.007, 12.232, 12.435], [2.001, 14.96, 12.424], [1.962, 17.68, 12.425], [3.959, 19.034, 11.064], [3.959, 0.0, 11.064], [3.959, 2.719, 11.064], [3.959, 5.438, 11.064], [3.959, 8.157, 11.064], [3.959, 10.877, 11.064], [3.959, 13.596, 11.064], [3.959, 16.315, 11.064], [1.98, 17.674, 9.694], [1.98, 20.394, 9.694], [1.98, 1.36, 9.694], [1.98, 4.079, 9.694], [1.98, 6.798, 9.694], [1.98, 9.517, 9.694], [1.98, 12.236, 9.694], [1.98, 14.955, 9.694], [3.959, 16.315, 8.273], [3.959, 19.034, 8.273], [3.959, 0.0, 8.273], [3.959, 2.719, 8.273], [3.959, 5.438, 8.273], [3.959, 8.157, 8.273], [3.959, 10.877, 8.273], [3.959, 13.596, 8.273], [1.98, 14.955, 7.031], [1.98, 17.674, 7.031], [1.98, 20.394, 7.031], [1.98, 1.36, 7.031], [1.98, 4.079, 7.031], [1.98, 6.798, 7.031], [1.98, 9.517, 7.031], [1.98, 12.236, 7.031]]}}, {"contact_thickness": "7 planes", "contact_strains": [0.018, -0.0113], "area_A2": 86.13, "weight": 0.5, "values": {"electron_barrier_eV": 0.928, "hole_barrier_eV": 1.21, "work_function_of_slab_underside_eV": 4.932, "vacuum_level_change_on_adding_sheet_eV": -0.873, "rigid_work_of_separation_J_per_m2": 2.849, "spacing_between_outer_planes_A": 1.38}, "largest_force_eV_per_A": 0.021, "structure_from_learned_potential": {"cell_A": [[3.959, 0.0, 0.0], [0.0, 21.753, 0.0], [0.0, 0.0, 27.048]], "symbols": ["Sn", "Sn", "S", "S", "Sn", "Sn", "S", "S", "Sn", "Sn", "S", "S", "Sn", "Sn", "S", "S", "Sn", "Sn", "S", "S", "Pd", "Pd", "Pd", "Pd", "Pd", "Pd", "Pd", "Pd", "Pd", "Pd", "Pd", "Pd", "Pd", "Pd", "Pd", "Pd", "Pd", "Pd", "Pd", "Pd", "Pd", "Pd", "Pd", "Pd", "Pd", "Pd", "Pd", "Pd", "Pd", "Pd", "Pd", "Pd", "Pd", "Pd", "Pd", "Pd", "Pd", "Pd", "Pd", "Pd", "Pd", "Pd", "Pd", "Pd", "Pd", "Pd", "Pd", "Pd", "Pd", "Pd", "Pd", "Pd", "Pd", "Pd", "Pd", "Pd"], "positions_A": [[1.855, 0.295, 16.889], [3.484, 2.013, 20.048], [1.484, 0.321, 19.555], [3.297, 2.342, 17.474], [1.891, 4.366, 16.569], [3.559, 6.379, 19.57], [1.501, 4.651, 19.136], [3.223, 6.808, 17.067], [1.924, 9.364, 16.514], [3.455, 10.613, 19.893], [1.453, 9.023, 19.094], [3.329, 11.454, 17.474], [1.858, 13.494, 16.894], [3.499, 15.168, 20.006], [1.482, 13.463, 19.532], [3.325, 15.522, 17.436], [1.932, 17.706, 16.532], [3.443, 19.351, 19.855], [1.439, 17.742, 19.131], [3.434, 20.091, 17.404], [-0.001, 0.014, 15.143], [0.117, 2.711, 15.272], [-0.043, 5.458, 15.233], [-0.02, 8.158, 15.242], [0.075, 10.9, 15.283], [-0.004, 13.593, 15.145], [0.043, 16.285, 15.282], [-0.017, 19.06, 15.33], [1.985, 20.385, 13.839], [2.01, 1.363, 13.83], [1.977, 4.075, 13.808], [1.964, 6.802, 13.818], [1.969, 9.527, 13.793], [2.001, 12.236, 13.832], [1.997, 14.96, 13.829], [1.965, 17.676, 13.812], [3.959, 19.034, 12.442], [3.959, 0.0, 12.442], [3.959, 2.719, 12.442], [3.959, 5.438, 12.442], [3.959, 8.157, 12.442], [3.959, 10.877, 12.442], [3.959, 13.596, 12.442], [3.959, 16.315, 12.442], [1.98, 17.674, 11.064], [1.98, 20.394, 11.064], [1.98, 1.36, 11.064], [1.98, 4.079, 11.064], [1.98, 6.798, 11.064], [1.98, 9.517, 11.064], [1.98, 12.236, 11.064], [1.98, 14.955, 11.064], [3.959, 16.315, 9.689], [3.959, 19.034, 9.689], [3.959, 0.0, 9.689], [3.959, 2.719, 9.689], [3.959, 5.438, 9.689], [3.959, 8.157, 9.689], [3.959, 10.877, 9.689], [3.959, 13.596, 9.689], [1.98, 14.955, 8.263], [1.98, 17.674, 8.263], [1.98, 20.394, 8.263], [1.98, 1.36, 8.263], [1.98, 4.079, 8.263], [1.98, 6.798, 8.263], [1.98, 9.517, 8.263], [1.98, 12.236, 8.263], [3.959, 13.596, 7.0], [3.959, 16.315, 7.0], [3.959, 19.034, 7.0], [3.959, 21.753, 7.0], [3.959, 2.719, 7.0], [3.959, 5.438, 7.0], [3.959, 8.157, 7.0], [3.959, 10.877, 7.0]]}, "structure_after_dft": {"cell_A": [[3.959, 0.0, 0.0], [0.0, 21.753, 0.0], [0.0, 0.0, 27.048]], "symbols": ["Sn", "Sn", "S", "S", "Sn", "Sn", "S", "S", "Sn", "Sn", "S", "S", "Sn", "Sn", "S", "S", "Sn", "Sn", "S", "S", "Pd", "Pd", "Pd", "Pd", "Pd", "Pd", "Pd", "Pd", "Pd", "Pd", "Pd", "Pd", "Pd", "Pd", "Pd", "Pd", "Pd", "Pd", "Pd", "Pd", "Pd", "Pd", "Pd", "Pd", "Pd", "Pd", "Pd", "Pd", "Pd", "Pd", "Pd", "Pd", "Pd", "Pd", "Pd", "Pd", "Pd", "Pd", "Pd", "Pd", "Pd", "Pd", "Pd", "Pd", "Pd", "Pd", "Pd", "Pd", "Pd", "Pd", "Pd", "Pd", "Pd", "Pd", "Pd", "Pd"], "positions_A": [[1.884, 0.315, 16.839], [3.498, 1.983, 20.074], [1.491, 0.323, 19.527], [3.301, 2.343, 17.52], [1.902, 4.323, 16.529], [3.635, 6.394, 19.532], [1.539, 4.674, 19.089], [3.207, 6.817, 17.04], [1.944, 9.414, 16.456], [3.493, 10.548, 19.891], [1.476, 9.006, 19.019], [3.354, 11.511, 17.53], [1.879, 13.497, 16.85], [3.476, 15.154, 20.014], [1.457, 13.48, 19.51], [3.299, 15.533, 17.458], [1.909, 17.669, 16.474], [3.465, 19.341, 19.843], [1.459, 17.774, 19.073], [3.516, 20.195, 17.427], [0.01, 0.022, 15.115], [0.126, 2.695, 15.294], [-0.04, 5.448, 15.241], [-0.01, 8.166, 15.25], [0.066, 10.923, 15.316], [0.001, 13.594, 15.12], [0.022, 16.265, 15.273], [-0.059, 19.065, 15.383], [1.98, 20.384, 13.826], [2.017, 1.367, 13.805], [1.978, 4.073, 13.787], [1.967, 6.802, 13.798], [1.966, 9.528, 13.77], [2.003, 12.23, 13.815], [1.997, 14.957, 13.8], [1.956, 17.679, 13.79], [3.959, 19.034, 12.436], [3.959, 0.0, 12.436], [3.959, 2.719, 12.436], [3.959, 5.438, 12.436], [3.959, 8.157, 12.436], [3.959, 10.877, 12.436], [3.959, 13.596, 12.436], [3.959, 16.315, 12.436], [1.98, 17.674, 11.058], [1.98, 20.394, 11.058], [1.98, 1.36, 11.058], [1.98, 4.079, 11.058], [1.98, 6.798, 11.058], [1.98, 9.517, 11.058], [1.98, 12.236, 11.058], [1.98, 14.955, 11.058], [3.959, 16.315, 9.699], [3.959, 19.034, 9.699], [3.959, 0.0, 9.699], [3.959, 2.719, 9.699], [3.959, 5.438, 9.699], [3.959, 8.157, 9.699], [3.959, 10.877, 9.699], [3.959, 13.596, 9.699], [1.98, 14.955, 8.275], [1.98, 17.674, 8.275], [1.98, 20.394, 8.275], [1.98, 1.36, 8.275], [1.98, 4.079, 8.275], [1.98, 6.798, 8.275], [1.98, 9.517, 8.275], [1.98, 12.236, 8.275], [3.959, 13.596, 7.032], [3.959, 16.315, 7.032], [3.959, 19.034, 7.032], [3.959, 21.753, 7.032], [3.959, 2.719, 7.032], [3.959, 5.438, 7.032], [3.959, 8.157, 7.032], [3.959, 10.877, 7.032]]}}], "notes_on_the_results": {"notes": ["a bond in the sheet has changed by over 10%, so the barriers only say where the free sheet's edges would lie"]}, "run_times": ["starting structure from the learned potential PET-MAD, 2 runs (68 to 76 atoms): 85 to 106 s each on 16 vCPUs (AMD EPYC).", "r²SCAN+rVV10 relaxation in our DFT code, 2 runs (68 to 76 atoms): 848 to 1,103 s each on 16 vCPUs (AMD EPYC).", "r²SCAN+rVV10 single point in our DFT code, 2 runs (68 to 76 atoms): 100 to 125 s each on 60 vCPUs (AMD EPYC).", "r²SCAN+rVV10 single points on the whole and its two parts in our DFT code, 2 runs (68 to 76 atoms): 323 to 495 s each on 16 vCPUs (AMD EPYC)."]}